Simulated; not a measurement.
{"material": "amorphous La₀.₉Ca₀.₁O₁.₂₄N₀.₁₄ on GaN", "family": "amorphous insulators on GaN and silicon carbide", "design": {"channel": "GaN", "host": "La", "guest": "Ca", "share": 0.1, "nitrogen": 0.1}, "what": "one periodic stack of amorphous La₀.₉Ca₀.₁O₁.₂₄N₀.₁₄ and GaN(0001), with two interfaces", "formula": "Ca4Ga120La36H18N126O58", "method": "Quenched from the melt with the learned potential PET-MAD, and partly relaxed in r²SCAN with the channel's inner planes held. The barriers use this stack's line-up, HSE06 edges for the channel, and dielectric-dependent PBE0 edges for the vibrating glass. The channel is two mirrored halves, whose backs are capped with hydrogen and face each other across a gap.", "check_against_measurements": {"summary": "Barriers for holes were compared with 18 photoemission values from three groups, mostly of simple oxides on GaN. A change of insulator within one group's values was 0.63 eV off, against 1.03 eV for predicting no change, but among the metal oxides alone it was hardly better than predicting no change. Barriers for electrons failed the same check (1.6 eV off, no better than no change), and oxynitrides, the interface's own dipole and the other properties are unchecked.", "properties": {"barrier for holes": {"bar": "missed, with an error in a change of 0.63 eV, where 0.5 was allowed and predicting no change gives 1.03", "least_change_taken_as_resolved": "0.65 eV"}}, "failed": {"barrier for electrons": "an error in a change of 1.63 eV, against a bar of 0.50 and 1.60 for predicting no change"}}, "known_limit": "Against 12 measured cases on GaN and SiC, ten of this method's conduction edges were within about 0.8 eV, as often high as low. MgO's was about 3 eV too low, and that of an oxide of Al and Ti 1.5 eV too high. So a change in the barrier for electrons between insulators was no better than predicting none.", "caveats": ["By our own rule, a cell is partly crystallised if its cations' strongest Bragg peak is over half a perfect crystal's. Glassy ones have 0.15 to 0.4 of it, and some lie between.", "The hybrid's gaps of these glasses can miss those of real films by about 2 eV either way. Silica's is 9.9 eV against a measured 8.9 (Afanas'ev and Stesmans, 2000), and MgO's barriers on GaN are 2.3 eV for holes and 0.1 for electrons, against a measured 1.2 and 2.8 (Supardan and colleagues, 2019)."], "against_photoemission": "This very pair wasn't compared. In the check's La₂O₃ on GaN, the barrier for holes is 0.97 eV below one group's measured value. Nitrogen moves the valence edge, and this design may miss by another amount.", "quench_ps": 13.8, "partly_crystallised": false, "strongest_bragg_peak_of_the_cations": 0.434, "barriers_ev": {"electrons": 0.505, "holes": -0.069}, "r2scan_gap_at_one_k_point_ev": 1.692, "largest_force_left_ev_angstrom": 0.084, "structure_from_learned_potential": {"lattice_angstrom": [[9.567, 5.524, 0.0], [-9.567, 5.524, 0.0], [0.0, 0.0, 49.041]], "sites_fractional": [["Ga", 0.0002, 0.5017, 0.573], ["Ga", 0.1778, 0.853, 0.5702], ["Ga", 0.0192, 0.995, 0.5698], ["Ga", 0.1728, 0.3381, 0.5717], ["Ga", 0.3373, 0.6937, 0.5741], ["Ga", 0.308, 0.1453, 0.5698], ["Ga", 0.4968, 0.5035, 0.5721], ["Ga", 0.6762, 0.8313, 0.5716], ["Ga", 0.4832, 0.9815, 0.571], ["Ga", 0.6561, 0.3211, 0.575], ["Ga", 0.8336, 0.6626, 0.5749], ["Ga", 0.8334, 0.1615, 0.5725], ["N", 0.1625, 0.6705, 0.5593], ["N", 0.3398, 0.005, 0.5548], ["N", 0.1638, 0.1732, 0.5555], ["N", 0.3334, 0.5141, 0.561], ["N", 0.5129, 0.8336, 0.5573], ["N", 0.4876, 0.3248, 0.5619], ["N", 0.6693, 0.6617, 0.5594], ["N", 0.8452, 0.9994, 0.5602], ["N", 0.6607, 0.1564, 0.561], ["N", 0.825, 0.4906, 0.5613], ["N", 0.9948, 0.8205, 0.5573], ["N", 0.9999, 0.3335, 0.5605], ["Ga", 0.1661, 0.6667, 0.5195], ["Ga", 0.3342, 0.0004, 0.5166], ["Ga", 0.1662, 0.1677, 0.5172], ["Ga", 0.3335, 0.5027, 0.5201], ["Ga", 0.5014, 0.8328, 0.5185], ["Ga", 0.4985, 0.3319, 0.5202], ["Ga", 0.6679, 0.6663, 0.5195], ["Ga", 0.8351, 0.0, 0.5196], ["Ga", 0.6654, 0.1652, 0.5201], ["Ga", 0.8322, 0.4993, 0.5205], ["Ga", 0.9985, 0.8306, 0.5183], ["Ga", 0.0003, 0.3336, 0.5198], ["N", 0.0, 0.5, 0.5061], ["N", 0.1667, 0.8333, 0.5061], ["N", 0.0, 0.0, 0.5061], ["N", 0.1667, 0.3333, 0.5061], ["N", 0.3333, 0.6667, 0.5061], ["N", 0.3333, 0.1667, 0.5061], ["N", 0.5, 0.5, 0.5061], ["N", 0.6667, 0.8333, 0.5061], ["N", 0.5, 0.0, 0.5061], ["N", 0.6667, 0.3333, 0.5061], ["N", 0.8333, 0.6667, 0.5061], ["N", 0.8333, 0.1667, 0.5061], ["Ga", 0.0, 0.5, 0.4662], ["Ga", 0.1667, 0.8333, 0.4662], ["Ga", 0.0, 0.0, 0.4662], ["Ga", 0.1667, 0.3333, 0.4662], ["Ga", 0.3333, 0.6667, 0.4662], ["Ga", 0.3333, 0.1667, 0.4662], ["Ga", 0.5, 0.5, 0.4662], ["Ga", 0.6667, 0.8333, 0.4662], ["Ga", 0.5, 0.0, 0.4662], ["Ga", 0.6667, 0.3333, 0.4662], ["Ga", 0.8333, 0.6667, 0.4662], ["Ga", 0.8333, 0.1667, 0.4662], ["N", 0.1667, 0.6667, 0.4532], ["N", 0.3333, 1.0, 0.4532], ["N", 0.1667, 0.1667, 0.4532], ["N", 0.3333, 0.5, 0.4532], ["N", 0.5, 0.8333, 0.4532], ["N", 0.5, 0.3333, 0.4532], ["N", 0.6667, 0.6667, 0.4532], ["N", 0.8333, 1.0, 0.4532], ["N", 0.6667, 0.1667, 0.4532], ["N", 0.8333, 0.5, 0.4532], ["N", 0.0, 0.8333, 0.4532], ["N", 1.0, 0.3333, 0.4532], ["Ga", 0.1667, 0.6667, 0.4133], ["Ga", 0.3333, 1.0, 0.4133], ["Ga", 0.1667, 0.1667, 0.4133], ["Ga", 0.3333, 0.5, 0.4133], ["Ga", 0.5, 0.8333, 0.4133], ["Ga", 0.5, 0.3333, 0.4133], ["Ga", 0.6667, 0.6667, 0.4133], ["Ga", 0.8333, 1.0, 0.4133], ["Ga", 0.6667, 0.1667, 0.4133], ["Ga", 0.8333, 0.5, 0.4133], ["Ga", 0.0, 0.8333, 0.4133], ["Ga", 1.0, 0.3333, 0.4133], ["N", 0.0, 0.5, 0.4002], ["N", 0.1667, 0.8333, 0.4002], ["N", 0.0, 0.0, 0.4002], ["N", 0.1667, 0.3333, 0.4002], ["N", 0.3333, 0.6667, 0.4002], ["N", 0.3333, 0.1667, 0.4002], ["N", 0.5, 0.5, 0.4002], ["N", 0.6667, 0.8333, 0.4002], ["N", 0.5, 0.0, 0.4002], ["N", 0.6667, 0.3333, 0.4002], ["N", 0.8333, 0.6667, 0.4002], ["N", 0.8333, 0.1667, 0.4002], ["Ga", 0.0, 0.5, 0.3603], ["Ga", 0.1667, 0.8333, 0.3603], ["Ga", 0.0, 0.0, 0.3603], ["Ga", 0.1667, 0.3333, 0.3603], ["Ga", 0.3333, 0.6667, 0.3603], ["Ga", 0.3333, 0.1667, 0.3603], ["Ga", 0.5, 0.5, 0.3603], ["Ga", 0.6667, 0.8333, 0.3603], ["Ga", 0.5, 0.0, 0.3603], ["Ga", 0.6667, 0.3333, 0.3603], ["Ga", 0.8333, 0.6667, 0.3603], ["Ga", 0.8333, 0.1667, 0.3603], ["N", 0.1667, 0.6667, 0.3472], ["N", 0.3333, 1.0, 0.3472], ["N", 0.1667, 0.1667, 0.3472], ["N", 0.3333, 0.5, 0.3472], ["N", 0.5, 0.8333, 0.3472], ["N", 0.5, 0.3333, 0.3472], ["N", 0.6667, 0.6667, 0.3472], ["N", 0.8333, 1.0, 0.3472], ["N", 0.6667, 0.1667, 0.3472], ["N", 0.8333, 0.5, 0.3472], ["N", 0.0, 0.8333, 0.3472], ["N", 1.0, 0.3333, 0.3472], ["H", 0.3333, 1.0, 0.3264], ["H", 0.1667, 0.1667, 0.3264], ["H", 0.3333, 0.5, 0.3264], ["H", 0.5, 0.8333, 0.3264], ["H", 0.6667, 0.6667, 0.3264], ["H", 0.6667, 0.1667, 0.3264], ["H", 0.8333, 0.5, 0.3264], ["H", 0.0, 0.8333, 0.3264], ["H", 1.0, 0.3333, 0.3264], ["Ga", 0.0044, 0.5194, 0.0008], ["Ga", 0.1478, 0.8209, 0.0015], ["Ga", 0.0041, 0.002, 0.9999], ["Ga", 0.1831, 0.3371, 0.9997], ["Ga", 0.3361, 0.6692, 0.0002], ["Ga", 0.3289, 0.1842, 0.0016], ["Ga", 0.4815, 0.4793, 0.9995], ["Ga", 0.6722, 0.8322, 0.9983], ["Ga", 0.487, 0.0059, 0.9973], ["Ga", 0.6695, 0.3386, 0.9987], ["Ga", 0.8532, 0.6636, 0.0035], ["Ga", 0.8328, 0.1683, 0.9959], ["N", 0.1766, 0.6724, 0.0152], ["N", 0.3189, 0.0022, 0.011], ["N", 0.1592, 0.1671, 0.0154], ["N", 0.3368, 0.5078, 0.0148], ["N", 0.5046, 0.8411, 0.0104], ["N", 0.5048, 0.331, 0.0146], ["N", 0.6667, 0.6557, 0.009], ["N", 0.835, 0.0032, 0.0113], ["N", 0.6639, 0.1663, 0.0103], ["N", 0.8311, 0.4907, 0.0162], ["N", 0.9965, 0.8398, 0.0162], ["N", 0.0068, 0.3416, 0.0081], ["Ga", 0.1683, 0.6671, 0.0541], ["Ga", 0.3316, 0.0004, 0.0522], ["Ga", 0.1654, 0.1662, 0.0542], ["Ga", 0.3336, 0.5011, 0.0538], ["Ga", 0.5007, 0.8348, 0.0517], ["Ga", 0.5017, 0.3334, 0.0537], ["Ga", 0.6661, 0.6648, 0.0519], ["Ga", 0.8341, 0.001, 0.0519], ["Ga", 0.6665, 0.1668, 0.0514], ["Ga", 0.8324, 0.4978, 0.0546], ["Ga", 0.0003, 0.8352, 0.0547], ["Ga", 0.0009, 0.3342, 0.0514], ["N", 0.0, 0.5, 0.066], ["N", 0.1667, 0.8333, 0.066], ["N", 0.0, 0.0, 0.066], ["N", 0.1667, 0.3333, 0.066], ["N", 0.3333, 0.6667, 0.066], ["N", 0.3333, 0.1667, 0.066], ["N", 0.5, 0.5, 0.066], ["N", 0.6667, 0.8333, 0.066], ["N", 0.5, 0.0, 0.066], ["N", 0.6667, 0.3333, 0.066], ["N", 0.8333, 0.6667, 0.066], ["N", 0.8333, 0.1667, 0.066], ["Ga", 0.0, 0.5, 0.1059], ["Ga", 0.1667, 0.8333, 0.1059], ["Ga", 0.0, 0.0, 0.1059], ["Ga", 0.1667, 0.3333, 0.1059], ["Ga", 0.3333, 0.6667, 0.1059], ["Ga", 0.3333, 0.1667, 0.1059], ["Ga", 0.5, 0.5, 0.1059], ["Ga", 0.6667, 0.8333, 0.1059], ["Ga", 0.5, 0.0, 0.1059], ["Ga", 0.6667, 0.3333, 0.1059], ["Ga", 0.8333, 0.6667, 0.1059], ["Ga", 0.8333, 0.1667, 0.1059], ["N", 0.1667, 0.6667, 0.119], ["N", 0.3333, 1.0, 0.119], ["N", 0.1667, 0.1667, 0.119], ["N", 0.3333, 0.5, 0.119], ["N", 0.5, 0.8333, 0.119], ["N", 0.5, 0.3333, 0.119], ["N", 0.6667, 0.6667, 0.119], ["N", 0.8333, 1.0, 0.119], ["N", 0.6667, 0.1667, 0.119], ["N", 0.8333, 0.5, 0.119], ["N", 0.0, 0.8333, 0.119], ["N", 1.0, 0.3333, 0.119], ["Ga", 0.1667, 0.6667, 0.1589], ["Ga", 0.3333, 1.0, 0.1589], ["Ga", 0.1667, 0.1667, 0.1589], ["Ga", 0.3333, 0.5, 0.1589], ["Ga", 0.5, 0.8333, 0.1589], ["Ga", 0.5, 0.3333, 0.1589], ["Ga", 0.6667, 0.6667, 0.1589], ["Ga", 0.8333, 1.0, 0.1589], ["Ga", 0.6667, 0.1667, 0.1589], ["Ga", 0.8333, 0.5, 0.1589], ["Ga", 0.0, 0.8333, 0.1589], ["Ga", 1.0, 0.3333, 0.1589], ["N", 0.0, 0.5, 0.1719], ["N", 0.1667, 0.8333, 0.1719], ["N", 0.0, 0.0, 0.1719], ["N", 0.1667, 0.3333, 0.1719], ["N", 0.3333, 0.6667, 0.1719], ["N", 0.3333, 0.1667, 0.1719], ["N", 0.5, 0.5, 0.1719], ["N", 0.6667, 0.8333, 0.1719], ["N", 0.5, 0.0, 0.1719], ["N", 0.6667, 0.3333, 0.1719], ["N", 0.8333, 0.6667, 0.1719], ["N", 0.8333, 0.1667, 0.1719], ["Ga", 0.0, 0.5, 0.2118], ["Ga", 0.1667, 0.8333, 0.2118], ["Ga", 0.0, 0.0, 0.2118], ["Ga", 0.1667, 0.3333, 0.2118], ["Ga", 0.3333, 0.6667, 0.2118], ["Ga", 0.3333, 0.1667, 0.2118], ["Ga", 0.5, 0.5, 0.2118], ["Ga", 0.6667, 0.8333, 0.2118], ["Ga", 0.5, 0.0, 0.2118], ["Ga", 0.6667, 0.3333, 0.2118], ["Ga", 0.8333, 0.6667, 0.2118], ["Ga", 0.8333, 0.1667, 0.2118], ["N", 0.1667, 0.6667, 0.2249], ["N", 0.3333, 1.0, 0.2249], ["N", 0.1667, 0.1667, 0.2249], ["N", 0.3333, 0.5, 0.2249], ["N", 0.5, 0.8333, 0.2249], ["N", 0.5, 0.3333, 0.2249], ["N", 0.6667, 0.6667, 0.2249], ["N", 0.8333, 1.0, 0.2249], ["N", 0.6667, 0.1667, 0.2249], ["N", 0.8333, 0.5, 0.2249], ["N", 0.0, 0.8333, 0.2249], ["N", 1.0, 0.3333, 0.2249], ["H", 0.3333, 1.0, 0.2457], ["H", 0.1667, 0.1667, 0.2457], ["H", 0.3333, 0.5, 0.2457], ["H", 0.5, 0.8333, 0.2457], ["H", 0.6667, 0.6667, 0.2457], ["H", 0.6667, 0.1667, 0.2457], ["H", 0.8333, 0.5, 0.2457], ["H", 0.0, 0.8333, 0.2457], ["H", 1.0, 0.3333, 0.2457], ["O", 0.1416, 0.9512, 0.7386], ["La", 0.5225, 0.4492, 0.7502], ["La", 0.7391, 0.6279, 0.945], ["O", 0.6862, 0.9681, 0.9034], ["La", 0.2387, 0.5542, 0.7498], ["Ca", 0.1465, 0.1905, 0.871], ["N", 0.9982, 0.6686, 0.9755], ["La", 0.9114, 0.7434, 0.7582], ["O", 0.388, 0.7044, 0.9056], ["O", 0.35, 0.1773, 0.8882], ["O", 0.9355, 0.7411, 0.8059], ["La", 0.0993, 0.7546, 0.6259], ["O", 0.1712, 0.8977, 0.9136], ["O", 0.3722, 0.4878, 0.8684], ["O", 0.2934, 0.3841, 0.7303], ["O", 0.5306, 0.77, 0.6607], ["O", 0.6879, 0.8253, 0.9605], ["O", 0.7004, 0.6967, 0.7335], ["O", 0.4065, 0.7999, 0.7348], ["O", 0.6855, 0.831, 0.6097], ["La", 0.581, 0.2507, 0.6888], ["O", 0.1413, 0.2104, 0.9179], ["O", 0.2108, 0.5576, 0.7006], ["La", 0.0089, 0.3101, 0.8151], ["O", 0.8914, 0.4308, 0.8056], ["N", 0.1633, 0.0027, 0.5982], ["O", 0.5083, 0.5058, 0.61], ["La", 0.8373, 0.361, 0.9314], ["O", 0.0503, 0.1402, 0.7082], ["Ca", 0.3124, 0.9601, 0.8758], ["O", 0.5427, 0.5285, 0.9165], ["O", 0.8268, 0.1626, 0.9577], ["Ca", 0.7574, 0.5216, 0.8192], ["N", 0.7783, 0.0755, 0.8207], ["O", 0.3426, 0.203, 0.7691], ["O", 0.8566, 0.6864, 0.6133], ["O", 0.5213, 0.3732, 0.8301], ["O", 0.8301, 0.3639, 0.6886], ["La", 0.5576, 0.3827, 0.88], ["La", 0.583, 0.9454, 0.6293], ["La", 0.2225, 0.356, 0.686], ["O", 0.3513, 0.9422, 0.7934], ["O", 0.04, 0.3311, 0.7639], ["La", 0.8589, 0.9081, 0.8241], ["O", 0.0126, 0.5187, 0.6112], ["O", 0.7412, 0.6229, 0.8614], ["O", 0.6938, 0.3946, 0.9621], ["O", 0.048, 0.0038, 0.963], ["O", 0.4371, 0.9984, 0.9601], ["O", 0.5822, 0.2739, 0.7337], ["La", 0.653, 0.6533, 0.6406], ["O", 0.2204, 0.5678, 0.8226], ["O", 0.706, 0.058, 0.7345], ["La", 0.3029, 0.4652, 0.9328], ["O", 0.2178, 0.1657, 0.6586], ["La", 0.3866, 0.0315, 0.7488], ["La", 0.6019, 0.7244, 0.8836], ["O", 0.712, 0.2987, 0.8916], ["La", 0.839, 0.1501, 0.6986], ["La", 0.1417, 0.7491, 0.8182], ["O", 0.8861, 0.9369, 0.7717], ["La", 0.1097, 0.1557, 0.7552], ["La", 0.8472, 0.3348, 0.6372], ["La", 0.2658, 0.1121, 0.9357], ["La", 0.1526, 0.9802, 0.6917], ["O", 0.3796, 0.0274, 0.6987], ["O", 0.5978, 0.7601, 0.8335], ["La", 0.1854, 0.5399, 0.8747], ["O", 0.1793, 0.9581, 0.8398], ["N", 0.3603, 0.8465, 0.6014], ["La", 0.3676, 0.798, 0.6893], ["O", 0.0925, 0.479, 0.9219], ["O", 0.5149, 0.0224, 0.8535], ["La", 0.5235, 0.8726, 0.9399], ["O", 0.4539, 0.6014, 0.7733], ["O", 0.6609, 0.1067, 0.6649], ["N", 0.3307, 0.3341, 0.9723], ["O", 0.0051, 0.2656, 0.6599], ["La", 0.4105, 0.2815, 0.6269], ["O", 0.9029, 0.5987, 0.9186], ["La", 0.3393, 0.1512, 0.8162], ["La", 0.9577, 0.7723, 0.8824], ["La", 0.0303, 0.1244, 0.6284], ["La", 0.1404, 0.7006, 0.9373], ["La", 0.6421, 0.8406, 0.753], ["O", 0.1359, 0.7136, 0.8643], ["La", 0.7606, 0.1381, 0.8691], ["O", 0.6331, 0.2905, 0.613], ["O", 0.8326, 0.1506, 0.6108], ["O", 0.0053, 0.582, 0.7442], ["La", 0.8285, 0.3716, 0.7617], ["O", 0.7271, 0.5085, 0.7724], ["O", 0.1981, 0.2551, 0.8179], ["Ca", 0.0149, 0.5718, 0.6989], ["O", 0.5238, 0.41, 0.6647], ["O", 0.3235, 0.6543, 0.9621], ["N", 0.1278, 0.7726, 0.6715], ["O", 0.9364, 0.9831, 0.867], ["La", 0.5385, 0.9257, 0.8175], ["O", 0.0123, 0.3064, 0.8634], ["La", 0.4072, 0.5158, 0.8219], ["O", 0.2013, 0.3028, 0.6079], ["O", 0.8097, 0.796, 0.9127], ["La", 0.9008, 0.0263, 0.9313]]}, "structure_after_r2scan": {"lattice_angstrom": [[9.567, 5.524, 0.0], [-9.567, 5.524, 0.0], [0.0, 0.0, 49.041]], "sites_fractional": [["Ga", 0.9996, 0.5015, 0.5731], ["Ga", 0.1824, 0.8529, 0.5712], ["Ga", 0.0201, 0.9947, 0.5698], ["Ga", 0.1716, 0.3376, 0.5719], ["Ga", 0.3361, 0.6925, 0.5739], ["Ga", 0.3074, 0.1456, 0.5697], ["Ga", 0.4966, 0.5041, 0.5721], ["Ga", 0.6762, 0.8316, 0.5719], ["Ga", 0.4831, 0.9827, 0.5704], ["Ga", 0.6546, 0.3208, 0.5753], ["Ga", 0.8335, 0.6631, 0.5751], ["Ga", 0.8329, 0.1611, 0.5724], ["N", 0.162, 0.6691, 0.5591], ["N", 0.3394, 0.0057, 0.5546], ["N", 0.1634, 0.1737, 0.5554], ["N", 0.3327, 0.5132, 0.5608], ["N", 0.5125, 0.8336, 0.5575], ["N", 0.4874, 0.3256, 0.5619], ["N", 0.6694, 0.6625, 0.5595], ["N", 0.8453, 0.999, 0.5602], ["N", 0.6606, 0.1571, 0.5609], ["N", 0.8241, 0.4904, 0.5614], ["N", 0.9968, 0.82, 0.5577], ["N", 0.9993, 0.3333, 0.5605], ["Ga", 0.1659, 0.6668, 0.5195], ["Ga", 0.3338, 0.0003, 0.5166], ["Ga", 0.1662, 0.1679, 0.5173], ["Ga", 0.3331, 0.5027, 0.5202], ["Ga", 0.5014, 0.8327, 0.5186], ["Ga", 0.4984, 0.3319, 0.5204], ["Ga", 0.668, 0.6665, 0.5196], ["Ga", 0.8352, 1.0, 0.5197], ["Ga", 0.6654, 0.1655, 0.5201], ["Ga", 0.832, 0.4993, 0.5207], ["Ga", 0.9989, 0.8303, 0.5188], ["Ga", 0.0004, 0.3337, 0.5199], ["N", 0.0, 0.5, 0.5061], ["N", 0.1667, 0.8333, 0.5061], ["N", 0.0, 0.0, 0.5061], ["N", 0.1667, 0.3333, 0.5061], ["N", 0.3333, 0.6667, 0.5061], ["N", 0.3333, 0.1667, 0.5061], ["N", 0.5, 0.5, 0.5061], ["N", 0.6667, 0.8333, 0.5061], ["N", 0.5, 0.0, 0.5061], ["N", 0.6667, 0.3333, 0.5061], ["N", 0.8333, 0.6667, 0.5061], ["N", 0.8333, 0.1667, 0.5061], ["Ga", 0.0, 0.5, 0.4662], ["Ga", 0.1667, 0.8333, 0.4662], ["Ga", 0.0, 0.0, 0.4662], ["Ga", 0.1667, 0.3333, 0.4662], ["Ga", 0.3333, 0.6667, 0.4662], ["Ga", 0.3333, 0.1667, 0.4662], ["Ga", 0.5, 0.5, 0.4662], ["Ga", 0.6667, 0.8333, 0.4662], ["Ga", 0.5, 0.0, 0.4662], ["Ga", 0.6667, 0.3333, 0.4662], ["Ga", 0.8333, 0.6667, 0.4662], ["Ga", 0.8333, 0.1667, 0.4662], ["N", 0.1667, 0.6667, 0.4532], ["N", 0.3333, 1.0, 0.4532], ["N", 0.1667, 0.1667, 0.4532], ["N", 0.3333, 0.5, 0.4532], ["N", 0.5, 0.8333, 0.4532], ["N", 0.5, 0.3333, 0.4532], ["N", 0.6667, 0.6667, 0.4532], ["N", 0.8333, 1.0, 0.4532], ["N", 0.6667, 0.1667, 0.4532], ["N", 0.8333, 0.5, 0.4532], ["N", 0.0, 0.8333, 0.4532], ["N", 1.0, 0.3333, 0.4532], ["Ga", 0.1667, 0.6667, 0.4133], ["Ga", 0.3333, 1.0, 0.4133], ["Ga", 0.1667, 0.1667, 0.4133], ["Ga", 0.3333, 0.5, 0.4133], ["Ga", 0.5, 0.8333, 0.4133], ["Ga", 0.5, 0.3333, 0.4133], ["Ga", 0.6667, 0.6667, 0.4133], ["Ga", 0.8333, 1.0, 0.4133], ["Ga", 0.6667, 0.1667, 0.4133], ["Ga", 0.8333, 0.5, 0.4133], ["Ga", 0.0, 0.8333, 0.4133], ["Ga", 1.0, 0.3333, 0.4133], ["N", 0.0, 0.5, 0.4002], ["N", 0.1667, 0.8333, 0.4002], ["N", 0.0, 0.0, 0.4002], ["N", 0.1667, 0.3333, 0.4002], ["N", 0.3333, 0.6667, 0.4002], ["N", 0.3333, 0.1667, 0.4002], ["N", 0.5, 0.5, 0.4002], ["N", 0.6667, 0.8333, 0.4002], ["N", 0.5, 0.0, 0.4002], ["N", 0.6667, 0.3333, 0.4002], ["N", 0.8333, 0.6667, 0.4002], ["N", 0.8333, 0.1667, 0.4002], ["Ga", 0.0, 0.5, 0.3603], ["Ga", 0.1667, 0.8333, 0.3603], ["Ga", 0.0, 0.0, 0.3603], ["Ga", 0.1667, 0.3333, 0.3603], ["Ga", 0.3333, 0.6667, 0.3603], ["Ga", 0.3333, 0.1667, 0.3603], ["Ga", 0.5, 0.5, 0.3603], ["Ga", 0.6667, 0.8333, 0.3603], ["Ga", 0.5, 0.0, 0.3603], ["Ga", 0.6667, 0.3333, 0.3603], ["Ga", 0.8333, 0.6667, 0.3603], ["Ga", 0.8333, 0.1667, 0.3603], ["N", 0.1667, 0.6667, 0.3472], ["N", 0.3333, 1.0, 0.3472], ["N", 0.1667, 0.1667, 0.3472], ["N", 0.3333, 0.5, 0.3472], ["N", 0.5, 0.8333, 0.3472], ["N", 0.5, 0.3333, 0.3472], ["N", 0.6667, 0.6667, 0.3472], ["N", 0.8333, 1.0, 0.3472], ["N", 0.6667, 0.1667, 0.3472], ["N", 0.8333, 0.5, 0.3472], ["N", 0.0, 0.8333, 0.3472], ["N", 1.0, 0.3333, 0.3472], ["H", 0.3333, 1.0, 0.3264], ["H", 0.1667, 0.1667, 0.3264], ["H", 0.3333, 0.5, 0.3264], ["H", 0.5, 0.8333, 0.3264], ["H", 0.6667, 0.6667, 0.3264], ["H", 0.6667, 0.1667, 0.3264], ["H", 0.8333, 0.5, 0.3264], ["H", 0.0, 0.8333, 0.3264], ["H", 1.0, 0.3333, 0.3264], ["Ga", 0.005, 0.5202, 0.0007], ["Ga", 0.1485, 0.8213, 0.0012], ["Ga", 0.0044, 0.0021, 0.9999], ["Ga", 0.1835, 0.337, 0.9996], ["Ga", 0.3353, 0.6678, 0.0003], ["Ga", 0.329, 0.184, 0.0013], ["Ga", 0.4811, 0.4786, 0.9994], ["Ga", 0.6723, 0.832, 0.9984], ["Ga", 0.4873, 0.0053, 0.9975], ["Ga", 0.6702, 0.3385, 0.999], ["Ga", 0.8546, 0.664, 0.0031], ["Ga", 0.8331, 0.168, 0.9962], ["N", 0.177, 0.6728, 0.0153], ["N", 0.3198, 0.0026, 0.0112], ["N", 0.1598, 0.1672, 0.0155], ["N", 0.3372, 0.5071, 0.015], ["N", 0.5045, 0.8403, 0.0106], ["N", 0.5049, 0.3311, 0.0146], ["N", 0.6678, 0.6558, 0.0091], ["N", 0.8352, 0.003, 0.0116], ["N", 0.6642, 0.1661, 0.0106], ["N", 0.8319, 0.4912, 0.0163], ["N", 0.9975, 0.8401, 0.0162], ["N", 0.0071, 0.3417, 0.0084], ["Ga", 0.1683, 0.6672, 0.054], ["Ga", 0.3313, 0.0004, 0.052], ["Ga", 0.1654, 0.1663, 0.054], ["Ga", 0.3336, 0.5011, 0.0537], ["Ga", 0.5006, 0.8348, 0.0516], ["Ga", 0.5016, 0.3334, 0.0536], ["Ga", 0.6662, 0.6644, 0.0515], ["Ga", 0.8341, 0.001, 0.0518], ["Ga", 0.6665, 0.1667, 0.0514], ["Ga", 0.8325, 0.498, 0.0545], ["Ga", 0.0003, 0.8351, 0.0546], ["Ga", 0.0012, 0.3345, 0.0511], ["N", 0.0, 0.5, 0.066], ["N", 0.1667, 0.8333, 0.066], ["N", 0.0, 0.0, 0.066], ["N", 0.1667, 0.3333, 0.066], ["N", 0.3333, 0.6667, 0.066], ["N", 0.3333, 0.1667, 0.066], ["N", 0.5, 0.5, 0.066], ["N", 0.6667, 0.8333, 0.066], ["N", 0.5, 0.0, 0.066], ["N", 0.6667, 0.3333, 0.066], ["N", 0.8333, 0.6667, 0.066], ["N", 0.8333, 0.1667, 0.066], ["Ga", 0.0, 0.5, 0.1059], ["Ga", 0.1667, 0.8333, 0.1059], ["Ga", 0.0, 0.0, 0.1059], ["Ga", 0.1667, 0.3333, 0.1059], ["Ga", 0.3333, 0.6667, 0.1059], ["Ga", 0.3333, 0.1667, 0.1059], ["Ga", 0.5, 0.5, 0.1059], ["Ga", 0.6667, 0.8333, 0.1059], ["Ga", 0.5, 0.0, 0.1059], ["Ga", 0.6667, 0.3333, 0.1059], ["Ga", 0.8333, 0.6667, 0.1059], ["Ga", 0.8333, 0.1667, 0.1059], ["N", 0.1667, 0.6667, 0.119], ["N", 0.3333, 1.0, 0.119], ["N", 0.1667, 0.1667, 0.119], ["N", 0.3333, 0.5, 0.119], ["N", 0.5, 0.8333, 0.119], ["N", 0.5, 0.3333, 0.119], ["N", 0.6667, 0.6667, 0.119], ["N", 0.8333, 1.0, 0.119], ["N", 0.6667, 0.1667, 0.119], ["N", 0.8333, 0.5, 0.119], ["N", 0.0, 0.8333, 0.119], ["N", 1.0, 0.3333, 0.119], ["Ga", 0.1667, 0.6667, 0.1589], ["Ga", 0.3333, 1.0, 0.1589], ["Ga", 0.1667, 0.1667, 0.1589], ["Ga", 0.3333, 0.5, 0.1589], ["Ga", 0.5, 0.8333, 0.1589], ["Ga", 0.5, 0.3333, 0.1589], ["Ga", 0.6667, 0.6667, 0.1589], ["Ga", 0.8333, 1.0, 0.1589], ["Ga", 0.6667, 0.1667, 0.1589], ["Ga", 0.8333, 0.5, 0.1589], ["Ga", 0.0, 0.8333, 0.1589], ["Ga", 1.0, 0.3333, 0.1589], ["N", 0.0, 0.5, 0.1719], ["N", 0.1667, 0.8333, 0.1719], ["N", 0.0, 0.0, 0.1719], ["N", 0.1667, 0.3333, 0.1719], ["N", 0.3333, 0.6667, 0.1719], ["N", 0.3333, 0.1667, 0.1719], ["N", 0.5, 0.5, 0.1719], ["N", 0.6667, 0.8333, 0.1719], ["N", 0.5, 0.0, 0.1719], ["N", 0.6667, 0.3333, 0.1719], ["N", 0.8333, 0.6667, 0.1719], ["N", 0.8333, 0.1667, 0.1719], ["Ga", 0.0, 0.5, 0.2118], ["Ga", 0.1667, 0.8333, 0.2118], ["Ga", 0.0, 0.0, 0.2118], ["Ga", 0.1667, 0.3333, 0.2118], ["Ga", 0.3333, 0.6667, 0.2118], ["Ga", 0.3333, 0.1667, 0.2118], ["Ga", 0.5, 0.5, 0.2118], ["Ga", 0.6667, 0.8333, 0.2118], ["Ga", 0.5, 0.0, 0.2118], ["Ga", 0.6667, 0.3333, 0.2118], ["Ga", 0.8333, 0.6667, 0.2118], ["Ga", 0.8333, 0.1667, 0.2118], ["N", 0.1667, 0.6667, 0.2249], ["N", 0.3333, 1.0, 0.2249], ["N", 0.1667, 0.1667, 0.2249], ["N", 0.3333, 0.5, 0.2249], ["N", 0.5, 0.8333, 0.2249], ["N", 0.5, 0.3333, 0.2249], ["N", 0.6667, 0.6667, 0.2249], ["N", 0.8333, 1.0, 0.2249], ["N", 0.6667, 0.1667, 0.2249], ["N", 0.8333, 0.5, 0.2249], ["N", 0.0, 0.8333, 0.2249], ["N", 1.0, 0.3333, 0.2249], ["H", 0.3333, 1.0, 0.2457], ["H", 0.1667, 0.1667, 0.2457], ["H", 0.3333, 0.5, 0.2457], ["H", 0.5, 0.8333, 0.2457], ["H", 0.6667, 0.6667, 0.2457], ["H", 0.6667, 0.1667, 0.2457], ["H", 0.8333, 0.5, 0.2457], ["H", 0.0, 0.8333, 0.2457], ["H", 1.0, 0.3333, 0.2457], ["O", 0.1385, 0.9506, 0.7385], ["La", 0.5162, 0.4471, 0.7499], ["La", 0.7347, 0.6225, 0.9443], ["O", 0.6808, 0.9654, 0.9042], ["La", 0.2321, 0.5522, 0.7498], ["Ca", 0.137, 0.1827, 0.87], ["N", 0.9994, 0.6689, 0.9757], ["La", 0.9067, 0.7404, 0.7577], ["O", 0.3792, 0.6998, 0.9061], ["O", 0.3467, 0.1746, 0.8882], ["O", 0.9314, 0.7374, 0.8058], ["La", 0.0932, 0.7523, 0.6262], ["O", 0.1667, 0.8949, 0.9135], ["O", 0.367, 0.4876, 0.8681], ["O", 0.2863, 0.3809, 0.7304], ["O", 0.5322, 0.7769, 0.6608], ["O", 0.6856, 0.8243, 0.9608], ["O", 0.6964, 0.6938, 0.7332], ["O", 0.3961, 0.7999, 0.7352], ["O", 0.6835, 0.8335, 0.61], ["La", 0.5759, 0.252, 0.6883], ["O", 0.1349, 0.2058, 0.9174], ["O", 0.2076, 0.5575, 0.7004], ["La", 0.9995, 0.3056, 0.8144], ["O", 0.877, 0.42, 0.805], ["N", 0.1635, 0.0073, 0.5984], ["O", 0.5024, 0.508, 0.6099], ["La", 0.8324, 0.3535, 0.9306], ["O", 0.0423, 0.1353, 0.708], ["Ca", 0.3086, 0.9561, 0.8757], ["O", 0.5366, 0.5242, 0.9164], ["O", 0.8284, 0.1625, 0.9583], ["Ca", 0.7509, 0.5175, 0.8183], ["N", 0.7709, 0.0688, 0.8204], ["O", 0.3387, 0.2031, 0.7692], ["O", 0.8519, 0.6862, 0.6135], ["O", 0.5147, 0.3688, 0.83], ["O", 0.8254, 0.3647, 0.6887], ["La", 0.5539, 0.3794, 0.8791], ["La", 0.5795, 0.9477, 0.6289], ["La", 0.2182, 0.3542, 0.6859], ["O", 0.3448, 0.9427, 0.7937], ["O", 0.0311, 0.3278, 0.7634], ["La", 0.8553, 0.9054, 0.8236], ["O", 0.0096, 0.5172, 0.6112], ["O", 0.736, 0.6181, 0.8616], ["O", 0.6955, 0.3913, 0.9625], ["O", 0.0448, 0.0027, 0.9633], ["O", 0.4357, 0.9946, 0.9607], ["O", 0.5777, 0.2737, 0.7332], ["La", 0.6461, 0.6539, 0.6409], ["O", 0.2117, 0.5625, 0.822], ["O", 0.6962, 0.0586, 0.7344], ["La", 0.2982, 0.4607, 0.9319], ["O", 0.2145, 0.1649, 0.6586], ["La", 0.384, 0.0304, 0.7485], ["La", 0.5972, 0.7217, 0.883], ["O", 0.7036, 0.2906, 0.8916], ["La", 0.8346, 0.1518, 0.6988], ["La", 0.1392, 0.7499, 0.8179], ["O", 0.8793, 0.9326, 0.7713], ["La", 0.1055, 0.1538, 0.7549], ["La", 0.8438, 0.3318, 0.6371], ["La", 0.2616, 0.1103, 0.9347], ["La", 0.148, 0.9797, 0.6918], ["O", 0.3756, 0.0278, 0.6984], ["O", 0.5923, 0.7541, 0.8332], ["La", 0.1774, 0.5344, 0.8738], ["O", 0.1708, 0.9572, 0.8408], ["N", 0.3527, 0.8469, 0.6006], ["La", 0.3657, 0.7984, 0.6898], ["O", 0.0861, 0.4727, 0.9217], ["O", 0.5074, 0.0115, 0.8531], ["La", 0.5172, 0.8655, 0.9399], ["O", 0.4491, 0.6029, 0.773], ["O", 0.6562, 0.1077, 0.6645], ["N", 0.3301, 0.3331, 0.9724], ["O", 0.9989, 0.2628, 0.6598], ["La", 0.4043, 0.2835, 0.6266], ["O", 0.8993, 0.5939, 0.9184], ["La", 0.333, 0.1479, 0.816], ["La", 0.9525, 0.7688, 0.8816], ["La", 0.0258, 0.1211, 0.6284], ["La", 0.1357, 0.6952, 0.9363], ["La", 0.6397, 0.8395, 0.7524], ["O", 0.1314, 0.711, 0.8642], ["La", 0.7525, 0.13, 0.8685], ["O", 0.6268, 0.2864, 0.6131], ["O", 0.8283, 0.1485, 0.6106], ["O", 0.0003, 0.58, 0.7441], ["La", 0.8207, 0.3681, 0.7605], ["O", 0.7212, 0.508, 0.7723], ["O", 0.1877, 0.2478, 0.8182], ["Ca", 0.011, 0.5708, 0.6988], ["O", 0.5127, 0.4118, 0.6648], ["O", 0.3193, 0.648, 0.9626], ["N", 0.1199, 0.7709, 0.6716], ["O", 0.9236, 0.9774, 0.8673], ["La", 0.5339, 0.9196, 0.8165], ["O", 0.0043, 0.3011, 0.8628], ["La", 0.4001, 0.5119, 0.8213], ["O", 0.1962, 0.3024, 0.6082], ["O", 0.8041, 0.7915, 0.9127], ["La", 0.8957, 0.0214, 0.9309]]}, "definitions": "The barrier for holes is the channel's valence edge less the insulator's, and that for electrons is the insulator's conduction edge less the channel's. By our own rule, the glass's valence edge passes over one filled level for every 20 anions, which in oxides usually puts it 0.2 to 0.7 eV under the highest, and with nitrogen can put it further. Its conduction edge passes over up to as many empty levels that are spread over fewer than ten atoms.", "run_times": ["r²SCAN and HSE06 on the channel's crystal (4 atoms): 11 s on 16 vCPUs (Intel Xeon).", "melt, quench and vibrations of the glass with PET-MAD, 6 runs (93 atoms): 1,504 to 1,628 s each on 4 vCPUs (AMD EPYC).", "r²SCAN relaxation of the glass in the DFT code, 6 runs (93 atoms): 312 to 1,517 s each on 16 vCPUs (Intel Xeon).", "levels of the glass in the DFT code, once with HSE06 and twice with dielectric-dependent PBE0, 6 runs (93 atoms): 301 to 491 s each on 16 vCPUs (AMD EPYC, Intel Xeon).", "melt and quench of the insulator on the channel with PET-MAD, 10 runs (272 atoms): 555 to 3,339 s each on 16 vCPUs (AMD EPYC, Intel Xeon).", "r²SCAN relaxation of the stack in the DFT code, 10 runs (362 atoms): 483 to 1,519 s each on 16 vCPUs (AMD EPYC, Intel Xeon)."]}